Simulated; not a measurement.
{"formula": "Ag3NpI8", "space_group": "R-3m", "property": "Mössbauer parameters", "of": {"nucleus": "237Np"}, "method": {"name": "r²SCAN+rVV10", "program": "dft", "known_error": "In our tests its isomer shifts missed 6 measured ones by 6 mm/s on average, of a range of 92."}, "notes": ["The parameters are for atoms at rest. They are calculated with harder PAW data than usual. Velocities are for the γ ray of 59.54 keV.", "The isomer shift is against NpAl₂, from the density at the nucleus by a straight line that is fitted to the measured shifts of 6 sites. So few sites, of which only one is in a metal, make the known error itself unsure. The one of Np(VI) was missed by 16 mm/s when it was left out of the fit. We haven't compared this nucleus's calculated couplings with measured ones.", "Spin–orbit coupling is left out, which can move the gradients at and beside Np and I. In our tests it moved some heavy elements' by next to nothing, and Bi's in Bi₂Se₃ by over half.", "The remaining notes are on the crystal's structure and ground state.", "A partly filled 5f shell has several states in r²SCAN, and a calculation can end in one that is up to 0.1 eV per atom above the lowest, with another gap and another ranking of the magnetic orders.", "The ground state's moments on neptunium are the spins alone, without the orbital moments that spin–orbit coupling brings. The real moments on neptunium, and their order, may be quite different, or they may vanish.", "Without a U, r²SCAN+rVV10 can turn an insulating oxide or halide with moments into a metal.", "r²SCAN+rVV10 can give a metal moments that are too large, or that the real one lacks, and can choose the wrong order."], "caution": "Some of these results are doubtful; see the notes after them.", "values": {"sites": {"Np": {"isomer_shift_mm_per_s": 2, "quadrupole_coupling_mm_per_s": null}}}, "structure": {"cell": {"a": 8.447, "c": 20.656}, "sites": [["Ag", "9d", 0.5, 0, 0.5], ["Np", "3b", 0, 0, 0.5], ["I", "6c", 0, 0, 0.2397], ["I", "18h", 0.1624, 0.8376, 0.5892]], "relaxed_in": "r²SCAN+rVV10", "starting_structure": "a calculated one from the Alexandria database"}, "ground_state": {"method": "r²SCAN+rVV10", "program": "dft", "energy_above_hull_meV_per_atom": 23, "magnetic_order": "ferromagnetic", "kind_of_order_is_decided_in_this_method": false}, "notes_on_the_results": {"notes": ["At Np the quadrupole coupling comes out as 39.69 mm/s in size. That isn't given as a value, since a coarser mesh of k-points changes it by 16.84 mm/s.", "No quadrupole coupling is given as a value, since the f shell may be partly filled, and this calculation can't be relied on for which of its orbitals are filled.", "No hyperfine field is given, since at Np it usually comes mostly from the 5f electrons' orbital moment, which needs spin–orbit coupling.", "The remaining notes are on the crystal's structure and ground state.", "The magnetic order is undecided, since the states that were compared may fill their orbitals differently.", "The ground state's Fermi level lies about 0.2 eV below a gap of about 0.4 eV, with 1 hole between them for every 12 atoms. r²SCAN puts the filled 5f levels of neptunium too high and the empty ones too low, which can close a gap, and then makes its magnetic order unreliable."]}, "run_times": {"this_property": ["r²SCAN+rVV10 single point with electric field gradients, 2 runs (12 atoms, spin-polarised, 800 eV cutoff): 1.8 min (448 k-points) and 6.0 min (6×6×6 k-mesh) on 16 vCPUs."]}}